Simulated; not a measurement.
{"title": "On amorphous AlF₃, BCl₃ hands one Cl to one Al atom, and leaves with one of the surface's halogen atoms", "sort": "barrier of a ligand exchange", "process": "A model of a step in thermal atomic layer etching. Materials and reagents are varied systematically, so this pair needn't be a known or workable etch.", "equation": "F* + BCl₃ → Cl* + BFCl₂", "notation": "A star marks what is bound to the surface. Each gas is the one written molecule, though some would condense or form dimers, as those of Al and Ga do strongly.", "surface": "amorphous AlF₃. The reacting atom is one of the top Al atoms, chosen for its low coordination. It starts with 5 F as neighbours, of which 1 F is terminal. Only paths that hand the ligand to that atom were searched.", "series": [{"series": "On fluorides and fluorinated surfaces, BCl₃ hands one Cl to a metal atom, and leaves with one of the surface's halogen atoms", "what_changes": "the surface", "here": "amorphous AlF₃"}, {"series": "On surfaces of AlF₃, BCl₃ hands one Cl to a metal atom, and leaves with one of the surface's halogen atoms", "what_changes": "the face or the site", "here": "amorphous AlF₃"}, {"series": "On amorphous AlF₃, a reagent hands one Cl to one Al atom, and leaves with one of the surface's halogen atoms", "what_changes": "the reagent", "here": "BCl₃"}, {"series": "On amorphous AlF₃, MCl₃ hands one Cl to one Al atom, and leaves with one of the surface's halogen atoms", "what_changes": "the central atom M", "here": "B"}, {"series": "On amorphous AlF₃, BL₃ hands one L to one Al atom, and leaves with one of the surface's halogen atoms", "what_changes": "the ligand L", "here": "Cl"}], "method": {"slab": "The slab is the lowest of 16 melts that were quenched within about 25 ps by the learned potential PET-MAD with D3(BJ). Both its sides were relaxed in r²SCAN+rVV10 before its lowest atoms were held. For this record DFT relaxed all but the 46 held atoms of the slab's 104 (Al₂₆F₇₈), in a periodic cell of 11.80 by 11.80 Å at 90° (1.39 nm²) that is 25 Å high.", "dft": "Plane-wave PAW DFT in our DFT code, with a cutoff of 570 eV (around which the plane waves fade out), the Γ point alone, Gaussian smearing of 0.02 eV and a dipole correction. Each gas is one molecule in a box, at the same cutoff. Structures were converged on r²SCAN+rVV10's own forces, to 0.03 eV/Å unless a doubt says otherwise, by our optimiser, in which a learned potential only chooses the next point. Each energy is then a single point with a search for lower electronic states, magnetic ones included. The values in HSE06-D3(BJ), rev-vdW-DF2, RPBE and ωB97M-V are such single points on r²SCAN+rVV10's structures, and not those methods' own minima or saddles. RPBE has no dispersion term, so can put a state that dispersion binds, as it does a large adsorbed molecule, far too high. VASP 6.6.1 repeated r²SCAN+rVV10's single points, with its own PAW datasets and a cutoff of 600 eV.", "search": "Paths were searched with the potential PET-MAD (PET-MAD-S 1.6, learned from r²SCAN without spin), with D3(BJ) added. From 45 choices of reacting atoms it relaxed 211 poses with the bonds half made, tried to climb from 33 of them to saddles, and drove the bonds from 20 other starts, and found 46 paths, repeats included. The choices were of these sorts: B goes to a terminal F of the same Al atom; B goes to a bridging F of the same Al atom; B goes to a bridging F that isn't bonded to that Al atom. One of the lowest paths was then tried in the DFT run that was kept. Each saddle has a negative curvature in DFT, and was followed down on both sides. A lower path, or another reaction altogether, may exist. Any barrier between the gas and the path's start wasn't searched for in DFT. Where a path's products lie above its saddle, it was ranked mostly by their energy in the potential. The potential also searched for deeper bound states, from about 30 starts in which the ligand had already passed. In r²SCAN+rVV10, none had a rise to the products over 0.1 eV above the path's largest.", "zero_point_terms": "They are harmonic, from the vibrations of 10 atoms at and around the reacting bonds, with all the others held.", "warnings": "The optimiser's points go through the program's interface for dynamics, which can warn of a trajectory's energy whenever the search jumps to an unrelated structure. A real change of electronic state at a given structure shows against its single point, and is then listed as a doubt."}, "known_errors": ["This sort missed our check against the temperatures at which chlorosilanes begin to exchange Cl for F on fluoride powders, which tests only an order. Over 14 cases, the path's highest point over the free reagent in r²SCAN+rVV10 put 16 of 22 like pairs (73%) in the measured order, where the mark was 75% and chance gives 50%. No other reagent or sort of surface was tested. Si(CH₃)₄, which doesn't react, lay above SiCl₄ on 5 of the 5 fluorides that have both values, where the mark was 5 of 6. No single step's measured barrier was found.", "A search with twice the effort and another seed led DFT to a highest saddle or a product over 0.1 eV lower in 8 of 28 repeated cases (by up to 1.19 eV), and to another sort of outcome in 3. On bare oxides alone, it found a lower one in 4 of 7. A finer k-mesh changed 14 cases' energies by 0.003 eV on average (0.4% of their mean size), and by at most 0.01.", "Molecules and crystals passed our check of the changes between like cases, against measured or tabulated enthalpies, which include the vibrations that these energies lack. r²SCAN+rVV10's mean errors, with their shares of the enthalpies' mean size, were 0.17 eV (5%) for 19 sublimations of halides, 0.10 eV (9%) for 13 gaseous dimers and adducts, 0.31 eV (33%) for 9 gas reactions that each exchange two to four F for Cl (half of it from InF₃ alone) and 0.33 eV (35%) for 4 reactions that form gaseous acetylacetonates. In the first two groups its values mostly lie above the enthalpies. On r²SCAN+rVV10's structures the four shares were 4, 8, 50 and 52% in HSE06-D3(BJ); 11, 10, 39 and 46% in rev-vdW-DF2; 43, 42, 41 and 53% in RPBE; 4, 5, 35 and 24% in ωB97M-V.", "Energies are electronic ones, extrapolated to no smearing, with no zero-point, thermal or entropy terms and no spin–orbit coupling. They hold for this slab and coverage, and the slab's size wasn't varied for this case."], "doubts": ["An amorphous surface has many unlike sites, and this is one site of one small model.", "Some of these results are doubtful; see the notes after them."], "reacting_bonds": {"site_and_mechanism": "B goes to a terminal F of the same Al atom", "bonds_to_form": ["Cl107–Al17", "B105–F99"], "bonds_to_break": ["B105–Cl107"], "bonds_free_to_break_or_stay": ["F99–Al17"]}, "outcome": "Two saddles were found on the path. The step's largest rise is from the path's end to the products apart.", "values": [{"quantity": "barrier", "definition": "The energy of saddle 1 less that of the adsorbed complex. It's the path's largest rise from a minimum to a later saddle. The path itself starts 0.33 eV above the latter, and no barrier between those two was calculated.", "eV": {"r²SCAN+rVV10": 0.57, "HSE06-D3(BJ)": 0.57, "rev-vdW-DF2": 0.57, "RPBE": 0.45, "ωB97M-V": 0.53, "r²SCAN+rVV10 in VASP": 0.6}, "agreement": "The slab's 4 methods with dispersion span 0.04 eV, or 7% of r²SCAN+rVV10's value.", "zero_point_term_to_add_eV": {"r²SCAN+rVV10": -0.01}}, {"quantity": "saddle's energy from the gas", "definition": "The energy of saddle 1 less that of the reactants apart. It's negative where the saddle lies below the gas's level.", "eV": {"r²SCAN+rVV10": -0.15, "HSE06-D3(BJ)": -0.11, "rev-vdW-DF2": -0.01, "RPBE": 0.55, "ωB97M-V": -0.17, "r²SCAN+rVV10 in VASP": -0.14}, "agreement": "The slab's 4 methods with dispersion agree on the sign, and span 0.16 eV, or 107% of r²SCAN+rVV10's value. RPBE, without dispersion, has the opposite sign to r²SCAN+rVV10.", "zero_point_term_to_add_eV": {"r²SCAN+rVV10": 0.01}}, {"quantity": "reverse barrier", "definition": "The energy of saddle 1 less that of the path's end. It's the largest such rise on the way back from the path's end.", "eV": {"r²SCAN+rVV10": 0.84, "HSE06-D3(BJ)": 0.81, "rev-vdW-DF2": 0.75, "RPBE": 0.69, "ωB97M-V": 0.81, "r²SCAN+rVV10 in VASP": 0.85}, "agreement": "The slab's 4 methods with dispersion span 0.09 eV, or 11% of r²SCAN+rVV10's value.", "zero_point_term_to_add_eV": {"r²SCAN+rVV10": -0.03}}, {"quantity": "largest rise", "definition": "Each method's own largest rise from one state to a later one, between the reactants and the products, among the states that it calculated. In r²SCAN+rVV10 it's from the path's end to the products apart.", "eV": {"r²SCAN+rVV10": 0.7, "HSE06-D3(BJ)": 0.61, "rev-vdW-DF2": 0.57, "RPBE": 0.55, "ωB97M-V": 0.67, "r²SCAN+rVV10 in VASP": 0.72}, "agreement": "The slab's 4 methods with dispersion span 0.13 eV, or 19% of r²SCAN+rVV10's value.", "zero_point_term_to_add_eV": {"r²SCAN+rVV10": -0.03}}, {"quantity": "adsorption energy", "definition": "The energy of the adsorbed complex less that of the reactants apart. It's negative where the gas binds, before it reacts. Only places near the reacting sites were searched.", "eV": {"r²SCAN+rVV10": -0.72, "HSE06-D3(BJ)": -0.68, "rev-vdW-DF2": -0.58, "RPBE": 0.1, "ωB97M-V": -0.7, "r²SCAN+rVV10 in VASP": -0.74}, "agreement": "The slab's 4 methods with dispersion agree on the sign, and span 0.14 eV, or 19% of r²SCAN+rVV10's value. RPBE, without dispersion, has the opposite sign to r²SCAN+rVV10.", "zero_point_term_to_add_eV": {"r²SCAN+rVV10": 0.02}}, {"quantity": "reaction energy", "definition": "The energy of the products apart less that of the reactants apart. It's negative where the step releases energy. The surface after was relaxed from this path's end, and may not be in its lowest form.", "eV": {"r²SCAN+rVV10": -0.28, "HSE06-D3(BJ)": -0.31, "rev-vdW-DF2": -0.23, "RPBE": -0.21, "ωB97M-V": -0.32, "r²SCAN+rVV10 in VASP": -0.27}, "agreement": "The slab's 4 methods with dispersion agree on the sign, and span 0.09 eV, or 32% of r²SCAN+rVV10's value. RPBE, without dispersion, has the same sign as r²SCAN+rVV10.", "zero_point_term_to_add_eV": {"r²SCAN+rVV10": 0.01}}, {"quantity": "reaction energy before anything leaves", "definition": "The energy of the path's end less that of the reactants apart.", "eV": {"r²SCAN+rVV10": -0.98, "HSE06-D3(BJ)": -0.92, "rev-vdW-DF2": -0.76, "RPBE": -0.14, "ωB97M-V": -0.98, "r²SCAN+rVV10 in VASP": -0.99}, "agreement": "The slab's 4 methods with dispersion agree on the sign, and span 0.22 eV, or 22% of r²SCAN+rVV10's value. RPBE, without dispersion, has the same sign as r²SCAN+rVV10.", "zero_point_term_to_add_eV": {"r²SCAN+rVV10": 0.03}}, {"quantity": "desorption energy of what leaves", "definition": "The energy of the products apart less that of the path's end. It includes the surface's relaxation afterwards, and no barrier to it was searched for.", "eV": {"r²SCAN+rVV10": 0.7, "HSE06-D3(BJ)": 0.61, "rev-vdW-DF2": 0.53, "RPBE": -0.07, "ωB97M-V": 0.67, "r²SCAN+rVV10 in VASP": 0.72}, "agreement": "The slab's 4 methods with dispersion agree on the sign, and span 0.17 eV, or 24% of r²SCAN+rVV10's value. RPBE, without dispersion, has the opposite sign to r²SCAN+rVV10.", "zero_point_term_to_add_eV": {"r²SCAN+rVV10": -0.03}}], "rate_constants": {"about": "log₁₀ of rates in s⁻¹ over one saddle at one site, by harmonic transition-state theory. Each takes its method's energies, and r²SCAN+rVV10's quantum vibrations of the atoms that the zero-point terms cover, with those under 50 cm⁻¹ raised to that. The spread is that of the methods with dispersion. It isn't the whole error, since tunnelling, other paths, anharmonic motion and the other atoms' entropy are left out. None is given where a barrier is too low for the theory, or from a molecule that the method binds by under 3kT. They haven't been checked against measurements, and aren't rates of growth or etching.", "tables": [{"of": "From the gas over saddle 1. It's for a free site and an ideal gas at 1 Torr, and holds while adsorbed molecules mostly desorb again. None is given where they would mostly fill the site.", "rates": [{"celsius": 150, "log10_per_second": {"r²SCAN+rVV10": 2.0, "HSE06-D3(BJ)": 1.5, "rev-vdW-DF2": 0.4, "RPBE": -6.3, "ωB97M-V": 2.3}, "spread_in_decades": 1.9}, {"celsius": 250, "log10_per_second": {"r²SCAN+rVV10": 1.8, "HSE06-D3(BJ)": 1.4, "rev-vdW-DF2": 0.5, "RPBE": -4.9, "ωB97M-V": 2.0}, "spread_in_decades": 1.5}, {"celsius": 350, "log10_per_second": {"r²SCAN+rVV10": 1.7, "HSE06-D3(BJ)": 1.4, "rev-vdW-DF2": 0.6, "RPBE": -3.9, "ωB97M-V": 1.9}, "spread_in_decades": 1.3}]}, {"of": "From the adsorbed complex over saddle 1. The molecule can desorb instead, so this doesn't rank gases by how readily they react. Another stretch of the step rises by more than this barrier, so the whole step can be slower.", "rates": [{"celsius": 150, "log10_per_second": {"r²SCAN+rVV10": 5.2, "HSE06-D3(BJ)": 5.2, "rev-vdW-DF2": 5.3, "RPBE": null, "ωB97M-V": 5.7}, "spread_in_decades": 0.5}, {"celsius": 250, "log10_per_second": {"r²SCAN+rVV10": 6.5, "HSE06-D3(BJ)": 6.5, "rev-vdW-DF2": 6.6, "RPBE": null, "ωB97M-V": 6.9}, "spread_in_decades": 0.4}, {"celsius": 350, "log10_per_second": {"r²SCAN+rVV10": 7.4, "HSE06-D3(BJ)": 7.4, "rev-vdW-DF2": 7.4, "RPBE": null, "ωB97M-V": 7.7}, "spread_in_decades": 0.3}]}, {"of": "Backwards from the path's end over saddle 1. The molecule can desorb instead, so this doesn't rank gases by how readily they react.", "rates": [{"celsius": 150, "log10_per_second": {"r²SCAN+rVV10": 2.2, "HSE06-D3(BJ)": 2.5, "rev-vdW-DF2": 3.2, "RPBE": null, "ωB97M-V": 2.5}, "spread_in_decades": 1.0}, {"celsius": 250, "log10_per_second": {"r²SCAN+rVV10": 4.0, "HSE06-D3(BJ)": 4.3, "rev-vdW-DF2": 4.8, "RPBE": null, "ωB97M-V": 4.3}, "spread_in_decades": 0.8}, {"celsius": 350, "log10_per_second": {"r²SCAN+rVV10": 5.3, "HSE06-D3(BJ)": 5.5, "rev-vdW-DF2": 6.0, "RPBE": null, "ωB97M-V": 5.5}, "spread_in_decades": 0.7}]}]}, "notes": ["DFT's first path began with a bond already formed or parted, and the way there raised its top to -0.08 eV from the reactants apart in r²SCAN+rVV10. It then tried the proposed paths that start earlier and whose saddles lay below that. This record gives the second path. The first's reaction energy is -0.28 eV."], "states": {"about": "All of these are r²SCAN+rVV10's, unless a key names another method. An atom's number is its place in the cell, and a bonded neighbour is any atom within about 1.3 times the sum of the covalent radii, which at a saddle can be a mere contact. Energies count from the surface before the step, with any arriving gas far away. An imaginary wavenumber is from DFT's curvature along a direction that the optimiser's model gave, so its size is a lower limit. Stiff vibrations are the harmonic ones above 1300 cm⁻¹, of the atoms around the reacting bonds alone. A slab's gap and edges are those of the whole thin slab at its k-points, surface states and underside included, so they aren't the material's own. Where a molecule has no bound empty level, its LUMO is a state of its box. The dipole is the whole cell's, and is positive where its positive end is on top.", "in_order": [{"state": "the surface before the step", "is": "a minimum", "lengths_Å": {"F99–Al17": 1.64}, "bonded_neighbours_Å": {"Al17": "F99 1.64, F79 1.80, F37 1.80, F102 1.83, F95 1.86", "F99": "Al17 1.64"}, "bader_charges_e": {"Al17": 2.64, "F99": -0.86}, "gap_eV": {"r²SCAN+rVV10": 6.56, "HSE06-D3(BJ)": 7.94}, "band_edges_from_the_vacuum_eV": {"r²SCAN+rVV10": {"highest_filled": -9.36, "lowest_empty": -2.8}, "HSE06-D3(BJ)": {"highest_filled": -10.57, "lowest_empty": -2.63}}, "dipole_e_Å": 0.62}, {"state": "the arriving gas", "is": "a molecule of BCl₃", "lengths_Å": {"B105–Cl107": 1.74}, "bonded_neighbours_Å": {"B105": "Cl106 1.74, Cl107 1.74, Cl108 1.74", "Cl107": "B105 1.74"}, "bader_charges_e": {"B105": 2.12, "Cl107": -0.71}, "homo_lumo_gap_eV": {"r²SCAN+rVV10": 5.6, "HSE06-D3(BJ)": 6.52}}, {"state": "the adsorbed complex", "is": "a minimum off the path, the lowest that was found with the gas whole, which may lie at another site", "energy_eV": -0.72, "lengths_Å": {"B105–Cl107": 1.82, "Cl107–Al19": 2.51, "Cl107–F74": 2.9}, "bonded_neighbours_Å": {"Al19": "F58 1.76, F71 1.77, F27 1.78, F40 1.78, F74 1.80, Cl107 2.51", "F74": "Al19 1.80, Al15 1.83", "B105": "Cl106 1.71, Cl108 1.71, Cl107 1.82", "Cl107": "B105 1.82, Al19 2.51"}, "bader_charges_e": {"Al19": 2.64, "F74": -0.89, "B105": 2.12, "Cl107": -0.71, "sum over the atoms from the gas": 0.06}, "gap_eV": {"r²SCAN+rVV10": 5.45, "HSE06-D3(BJ)": 6.42}, "dipole_e_Å": 1.13, "other_bonds_since_the_reactants": "Al19–Cl107 formed"}, {"state": "the path's start", "is": "a minimum", "energy_eV": -0.4, "lengths_Å": {"Cl107–Al17": 3.76, "B105–F99": 2.75, "B105–Cl107": 1.75, "F99–Al17": 1.64}}, {"state": "saddle 1", "is": "a saddle", "energy_eV": -0.15, "lengths_Å": {"Cl107–Al17": 3.02, "B105–F99": 1.73, "B105–Cl107": 1.83, "F99–Al17": 1.72}, "angles_deg": {"B105–Cl107–Al17": 73, "F99–Al17–Cl107": 62, "Cl107–B105–F99": 98, "Al17–F99–B105": 123}, "imaginary_wavenumber_per_cm": 60, "bonded_neighbours_Å": {"Al17": "F99 1.72, F37 1.78, F79 1.79, F102 1.81, F95 1.84", "F99": "Al17 1.72, B105 1.73", "B105": "F99 1.73, Cl106 1.76, Cl108 1.78, Cl107 1.83", "Cl107": "B105 1.83"}, "bader_charges_e": {"Al17": 2.65, "F99": -0.86, "B105": 2.15, "Cl107": -0.72}, "gap_eV": {"r²SCAN+rVV10": 4.83, "HSE06-D3(BJ)": 5.69}, "dipole_e_Å": 0.38}, {"state": "intermediate 1", "is": "a minimum", "energy_eV": -0.39, "lengths_Å": {"Cl107–Al17": 2.32, "B105–F99": 1.5, "B105–Cl107": 1.99, "F99–Al17": 1.85}}, {"state": "saddle 2", "is": "a saddle", "energy_eV": -0.22, "lengths_Å": {"Cl107–Al17": 2.16, "B105–F99": 1.37, "B105–Cl107": 2.65, "F99–Al17": 2.2}, "angles_deg": {"B105–Cl107–Al17": 80, "F99–Al17–Cl107": 79, "Cl107–B105–F99": 81, "Al17–F99–B105": 119}, "imaginary_wavenumber_per_cm": 63, "bonded_neighbours_Å": {"Al17": "F37 1.79, F79 1.80, F102 1.85, F95 1.92, F99 2.20, Cl107 2.16", "F99": "B105 1.37, Al17 2.20", "B105": "F99 1.37, Cl106 1.73, Cl108 1.73", "Cl107": "Al17 2.16"}, "bader_charges_e": {"Al17": 2.62, "F99": -0.88, "B105": 2.25, "Cl107": -0.77}, "gap_eV": {"r²SCAN+rVV10": 5.86, "HSE06-D3(BJ)": 6.71}, "dipole_e_Å": 0.97}, {"state": "the path's end", "is": "a minimum", "energy_eV": -0.98, "lengths_Å": {"Cl107–Al17": 2.09, "B105–F99": 1.3, "B105–Cl107": 5.19, "F99–Al17": 4.22}, "stiff_vibrations_per_cm": [1386], "bonded_neighbours_Å": {"Al17": "F79 1.80, F37 1.80, F102 1.84, F95 1.86, Cl107 2.09", "F99": "B105 1.30", "B105": "F99 1.30, Cl108 1.71, Cl106 1.81", "Cl107": "Al17 2.09"}, "bader_charges_e": {"Al17": 2.61, "F99": -0.83, "B105": 2.27, "Cl107": -0.81}, "gap_eV": {"r²SCAN+rVV10": 5.42, "HSE06-D3(BJ)": 6.37}, "dipole_e_Å": 1.14, "other_bonds_since_the_reactants": "Al19–Cl106 formed"}, {"state": "the surface after the step", "is": "a minimum", "lengths_Å": {"Cl107–Al17": 2.08}, "bonded_neighbours_Å": {"Al17": "F79 1.80, F37 1.81, F102 1.84, F95 1.86, Cl107 2.08", "Cl107": "Al17 2.08"}, "bader_charges_e": {"Al17": 2.61, "Cl107": -0.81}, "gap_eV": {"r²SCAN+rVV10": 5.67, "HSE06-D3(BJ)": 6.55}, "band_edges_from_the_vacuum_eV": {"r²SCAN+rVV10": {"highest_filled": -8.45, "lowest_empty": -2.77}, "HSE06-D3(BJ)": {"highest_filled": -9.15, "lowest_empty": -2.6}}, "dipole_e_Å": 0.64}, {"state": "the leaving gas", "is": "a molecule of BCl₂F", "lengths_Å": {"B105–F99": 1.31}, "stiff_vibrations_per_cm": [1322], "bonded_neighbours_Å": {"F99": "B105 1.31", "B105": "F99 1.31, Cl106 1.74, Cl108 1.74"}, "bader_charges_e": {"F99": -0.84, "B105": 2.27}, "homo_lumo_gap_eV": {"r²SCAN+rVV10": 6.59, "HSE06-D3(BJ)": 7.53}}]}, "structures": {"about": "Positions in Å of the reacting groups and the atoms that hold them, with the vacuum along +z. The minima and saddles are r²SCAN+rVV10's. The slab is periodic in its plane, so two bonded atoms may be printed a cell apart.", "the path's start": "Al17 8.90 16.92 14.99; Al19 14.79 16.71 14.12; F37 7.12 16.92 14.73; F79 10.69 17.06 14.83; F95 8.91 18.77 14.83; F99 8.86 16.33 16.52; F102 8.98 15.68 13.65; B105 7.24 14.20 17.14; Cl106 8.25 13.77 18.47; Cl107 7.51 13.48 15.56; Cl108 5.86 15.25 17.37", "saddle 1": "Al17 8.88 16.93 14.96; Al19 14.79 16.70 14.13; F37 7.12 16.92 14.75; F79 10.67 17.01 14.84; F95 8.92 18.77 14.82; F99 8.88 16.76 16.66; F102 8.96 15.75 13.59; B105 8.19 15.40 17.48; Cl106 9.34 15.10 18.78; Cl107 8.24 14.21 16.08; Cl108 6.56 15.97 17.90", "saddle 2": "Al17 8.91 16.84 15.06; Al19 14.80 16.71 14.12; F37 7.14 16.97 14.83; F79 10.69 17.05 14.87; F95 8.94 18.74 14.77; F99 8.93 17.88 17.00; F102 8.96 15.78 13.54; B105 9.16 17.15 18.14; Cl106 10.80 16.95 18.64; Cl107 8.90 15.16 16.42; Cl108 7.81 16.89 19.20", "the path's end": "Al17 8.89 16.93 15.02; Al19 14.77 16.70 14.23; F37 7.12 16.93 14.73; F79 10.67 17.08 14.82; F95 8.90 18.78 14.82; F99 12.59 18.03 16.73; F102 8.97 15.66 13.70; B105 13.78 17.89 17.22; Cl106 14.67 16.39 16.74; Cl107 8.87 16.25 17.00; Cl108 14.50 18.97 18.33"}, "notes_on_the_results": {"doubts": ["In the adsorbed complex, from which the barrier counts, the gas is bonded to Al19 and not to the reacting site. It binds there by 0.72 eV in r²SCAN+rVV10, so much of that value may be its release, and not the reaction's own barrier."]}, "run_times": ["search for a molecule's low forms with the learned potential OrbMol-v2, 2 runs (4 atoms): 10 to 11 s each on 8 vCPUs (AMD EPYC).", "search for the step's paths with the learned potential PET-MAD and D3(BJ) (108 atoms): 3,489 s on 16 vCPUs (Intel Xeon).", "r²SCAN+rVV10 relaxation in our DFT code, with the learned potential PET-MAD choosing the steps, 16 runs (104 to 108 atoms): 37 to 357 s each on 16 vCPUs (AMD EPYC, Intel Xeon).", "r²SCAN+rVV10 single point in our DFT code, with a search for lower electronic states, 26 runs (104 to 108 atoms): 44 to 285 s each on 16 vCPUs (AMD EPYC, Intel Xeon, Intel Xeon 6975P-C).", "r²SCAN+rVV10 relaxation of a molecule in our DFT code, with the learned potential PET-MAD choosing the steps, 4 runs (4 atoms): 17 to 48 s each on 8 vCPUs (AMD EPYC, Intel Xeon).", "r²SCAN+rVV10 single point of a molecule in our DFT code, with a search for lower electronic states, 6 runs (4 atoms): 17 to 58 s each on 8 vCPUs (AMD EPYC, AMD EPYC 9755, Intel Xeon).", "r²SCAN+rVV10 search for saddles and their ends in our DFT code, with the learned potential PET-MAD choosing the steps, 3 runs (108 atoms): 779 to 977 s each on 16 vCPUs (AMD EPYC, Intel Xeon).", "rev-vdW-DF2 single point of a molecule in our DFT code, with a search for lower electronic states, 5 runs (4 atoms): 12 to 36 s each on 8 vCPUs (AMD EPYC).", "RPBE single point of a molecule in our DFT code, with a search for lower electronic states, 5 runs (4 atoms): 7 to 18 s each on 8 vCPUs (AMD EPYC).", "HSE06-D3(BJ) single point of a molecule in our DFT code, with a search for lower electronic states, 5 runs (4 atoms): 13 to 36 s each on 8 vCPUs (AMD EPYC).", "ωB97M-V single point of a molecule in our DFT code, with a search for lower electronic states, 5 runs (4 atoms): 33 to 93 s each on 8 vCPUs (AMD EPYC).", "rev-vdW-DF2 single point in our DFT code, with a search for lower electronic states, 4 runs (104 atoms): 28 to 259 s each on 16 vCPUs (AMD EPYC, Intel Xeon).", "RPBE single point in our DFT code, with a search for lower electronic states, 4 runs (104 atoms): 20 to 60 s each on 16 vCPUs (AMD EPYC, Intel Xeon).", "HSE06-D3(BJ) single point in our DFT code, with a search for lower electronic states (104 atoms): 155 s on 16 vCPUs (AMD EPYC).", "ωB97M-V single point in our DFT code, with a search for lower electronic states (104 atoms): 1,062 s on 16 vCPUs (Intel Xeon).", "rev-vdW-DF2 single points on 5 structures in our DFT code, with a search for lower electronic states, 2 runs (108 atoms): 250 to 262 s each on 16 vCPUs (AMD EPYC, Intel Xeon 6975P-C).", "RPBE single points on 5 structures in our DFT code, with a search for lower electronic states, 2 runs (108 atoms): 114 to 142 s each on 16 vCPUs (AMD EPYC).", "HSE06-D3(BJ) single points on 5 structures in our DFT code, with a search for lower electronic states (108 atoms): 92 s on one H100.", "ωB97M-V single points on 5 structures in our DFT code, with a search for lower electronic states (108 atoms): 122 s on one H100.", "r²SCAN+rVV10 force constants by finite differences in our DFT code, 12 runs (104 to 108 atoms): 268 to 1,256 s each on 16 vCPUs (AMD EPYC, AMD EPYC 9755, Intel Xeon, Intel Xeon 6975P-C).", "r²SCAN+rVV10 force constants by finite differences in our DFT code, 3 runs (4 atoms): 57 to 100 s each on 8 vCPUs (AMD EPYC, AMD EPYC 9755).", "HSE06-D3(BJ) single point in our DFT code, with a search for lower electronic states, 3 runs (104 atoms): 11 to 12 s each on one H200.", "ωB97M-V single point in our DFT code, with a search for lower electronic states, 3 runs (104 atoms): 19 to 33 s each on one H200.", "HSE06-D3(BJ) single points on 5 structures in our DFT code, with a search for lower electronic states (108 atoms): 1,919 s on 16 vCPUs (Intel Xeon).", "ωB97M-V single points on 5 structures in our DFT code, with a search for lower electronic states (108 atoms): 4,892 s on 16 vCPUs (AMD EPYC 9755).", "search for bound states with the learned potential PET-MAD and D3(BJ) (108 atoms): 304 s on 16 vCPUs (AMD EPYC).", "search for low forms with the learned potential PET-MAD and D3(BJ) (104 atoms): 915 s on 16 vCPUs (AMD EPYC).", "r²SCAN+rVV10 relaxation of a molecule in our DFT code, with the learned potential OrbMol-v2 choosing the steps, 2 runs (4 atoms): 14 to 22 s each on 16 vCPUs (AMD EPYC)."]}